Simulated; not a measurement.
{"formula": "NiMoO4", "space_group": "P2_1/c", "property": "magnetic ground state among collinear orders", "method": {"name": "r²SCAN+U (U = 2.4 eV on Ni and 2.7 eV on Mo)", "program": "dft", "known_error": "On oxides and halides with a U in our tests, it told rightly whether a magnet has a net moment or is an antiferromagnet in 158 of 184, missed measured ordered moments by 0.3 μB on average, and gave an order to 10 of 11 that really have none. Its competing phases and elements may have used one too. Put on one zero, their energies agreed within 0.13 meV per atom in nine of ten, but about one magnetic run in fifty ended in another state."}, "notes": ["The moments are spins alone, and a site's is that within a sphere whose radius is about 0.4 of its atom's shortest bond.", "A label such as O1 counts that element's sites, in the structure's order.", "In our tests on oxides of divalent Mn or Ni, the gap in r²SCAN with a U was mostly too narrow, by up to 1.8 eV."], "caution": "Some of these results are doubtful; see the notes after them.", "structure": {"cell": {"a": 5.32, "b": 8.564, "c": 7.988, "beta": 123.09}, "sites": [["Ni", "4e", 0.173, 0.0509, 0.4003], ["Mo", "4e", 0.3414, 0.6803, 0.5982], ["O", "4e", 0.1069, 0.6498, 0.0326], ["O", "4e", 0.176, 0.5551, 0.391], ["O", "4e", 0.3162, 0.2479, 0.8504], ["O", "4e", 0.413, 0.5785, 0.8188]], "relaxed_in": "r²SCAN+U (U = 2.4 eV on Ni and 2.7 eV on Mo)", "starting_structure": "a calculated one from the Alexandria database"}, "values": {"magnetic_order": "antiferromagnetic", "kind_of_order_is_decided_in_this_method": true, "net_moment_μB_per_formula_unit": 0.0, "site_moments_μB": {"Ni": [1.7, -1.7], "O1": [0.04, -0.04]}, "list_of_orders": [{"order": "the ground state's order (spins opposed in all of the Ni–Ni pairs at 3.06 Å, none at 3.14 Å and half at 4.76 Å)", "energy_meV_per_magnetic_atom": -4.1}, {"order": "spins opposed in all of the Ni–Ni pairs at 3.06 Å, none at 3.14 Å and none at 4.76 Å", "energy_meV_per_magnetic_atom": -4.0}, {"order": "spins opposed in all of the Ni–Ni pairs at 3.06 Å, none at 3.14 Å and all at 4.76 Å", "energy_meV_per_magnetic_atom": -2.9}, {"order": "spins opposed in all of the Ni–Ni pairs at 3.06 Å, all at 3.14 Å and none at 4.76 Å", "energy_meV_per_magnetic_atom": -2.3}, {"order": "parallel spins", "energy_meV_per_magnetic_atom": 0}]}, "ground_state": {"method": "r²SCAN+U", "program": "dft", "energy_above_hull_meV_per_atom": 30}, "notes_on_the_results": {"notes": ["By their coarse meshes of k-points, the list's energies can be several meV off.", "The crystal lies 30 meV per atom above another structure of this formula, one from the Materials Project in space group P2/c.", "Spins are opposed in all of the Ni–Ni pairs at 3.06 Å and in none at 3.14 Å. The spins form alternating (111) layers, 2.9 Å apart.", "This is the lowest state found from 14 collinear starts. The list's distances and energies, per Ni, are from rougher runs with fewer k-points, on the structure relaxed from parallel spins. With the full k-points, and relaxed only where that promised a gain, this state lies 4.1 meV per Ni below parallel spins. Relaxing this order promised next to no gain, so its structure is the one to which the parallel start relaxed. The list leaves out further states, from −1.9 up."]}}